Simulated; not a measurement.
{"formula": "Zn3Te2Se", "space_group": "Cc", "property": "point defect", "of": {"defect": "Te on Zn's site", "site": ["Zn", "4a", 0.0268, 0.4165, 0.0199]}, "method": {"name": "r²SCAN+rVV10 supercell at one k-point, searched from several starting structures in PBEsol, corrected for its size, and set against HSE06's band edges", "program": "VASP 6.6.1, with our DFT code for the band edges and the permittivity, and pydefect 0.10.1 for the correction", "known_error": "This sort of defect wasn't checked systematically, but donors' levels deeper than 0.1 eV were 0.4 eV from measured ones on average, and anion vacancies' 0.6 eV; formation energies were 0.5 eV off for Schottky and Frenkel pairs, nearly all in halides, and a like calculation of neutral oxygen vacancies was 0.8 eV off."}, "notes": ["Charges from +4 to −2 were calculated, in a supercell of 48 atoms whose images lie 11.1 Å apart. There, at one mean-value k-point, away from Γ, VASP relaxed 25 defect structures with PBEsol, and then, with r²SCAN+rVV10, the best at each charge that the defect held. A relaxation stops, often at its first step in the second functional, once it is predicted to gain under 4 meV more in the first or 8 meV in the second, and that gain is counted. One that runs out of steps may have up to 50 meV left. The size correction (after Kumagai and Oba) uses a static permittivity of 10.1 to 10.2 by axis. Of three sites it is on the one that is lowest at a charge of +4, by 0.02 and 0.17 eV in PBEsol. Its other charges were started only there, and on another site its levels may differ.", "The remaining notes are on the crystal's structure and ground state.", "The gap in r²SCAN+rVV10 is typically 20 to 30% too narrow, by our tests.", "With spin–orbit coupling a gap in r²SCAN+rVV10 is usually too narrow, so it needn't be nearer the real one than the gap without."], "caution": "Some of these results are doubtful; see the notes after them.", "structure": {"cell": {"a": 7.269, "b": 12.589, "c": 7.265, "beta": 109.43}, "sites": [["Zn", "4a", 0, 0.0751, 0], ["Zn", "4a", 0.0044, 0.2396, 0.5187], ["Zn", "4a", 0.0268, 0.4165, 0.0199], ["Te", "4a", 0.3847, 0.0846, 0.1374], ["Te", "4a", 0.3854, 0.253, 0.6371], ["Se", "4a", 0.3853, 0.42, 0.1382]], "relaxed_in": "r²SCAN+rVV10", "starting_structure": "a calculated one from the Alexandria database"}, "values": {"host_band_gap_eV": 2.23, "stable_charges": [2, 1, 0, -1, -2], "transition_levels": [{"charges": "+2/+1", "above_valence_band_eV": 0.18, "below_conduction_band_eV": 2.04}, {"charges": "+1/0", "above_valence_band_eV": 0.76, "below_conduction_band_eV": 1.47}, {"charges": "0/-1", "above_valence_band_eV": 1.32, "below_conduction_band_eV": 0.9}, {"charges": "-1/-2", "above_valence_band_eV": 1.66, "below_conduction_band_eV": 0.57}], "formation_energy_with_fermi_level_at_valence_band_top_eV": {"+2": 1.28, "+1": 1.47, "0": 2.23, "-1": 3.55, "-2": 5.21}, "formation_energy_with_fermi_level_in_mid_gap_eV": 2.23, "growth_for_these_energies": {"favours_the_defect": "most", "chemical_potentials_from_elements_at_0_K_eV": {"Te": 0.0, "Zn": -1.07}, "in_equilibrium_with": ["the phases into which the crystal would decompose, in its place", "elemental Te", "solid ZnTe from the Materials Project"]}, "opposite_growth": {"chemical_potentials_from_elements_at_0_K_eV": {"Te": -1.07, "Zn": 0.0}, "in_equilibrium_with": ["the phases into which the crystal would decompose, in its place", "elemental Zn", "solid ZnTe from the Materials Project"], "adds_to_formation_energy_eV": 2.14}, "unpaired_electrons": {"+2": 0, "+1": 1, "0": 0, "-1": 1, "-2": 0}, "capture_of_a_carrier": {"charge_before": -1, "captures": "hole", "zero_phonon_line_eV": 1.32, "relaxation_energy_eV": 0.46, "mean_phonon_energy_meV": 12, "huang_rhys_factor": null, "classical_barrier_to_nonradiative_capture_eV": 0.41, "emission_peak_if_radiative_eV": 0.87, "emission_width_at_300_K_eV": 0.37}}, "ground_state": {"method": "r²SCAN+rVV10", "program": "our DFT code", "energy_above_hull_meV_per_atom": 13, "magnetic_order": "none"}, "notes_on_the_results": {"notes": ["Aligned by the mean electrostatic potential, HSE06's valence-band top lies 0.27 eV below r²SCAN+rVV10's, and its conduction-band bottom 0.24 eV above r²SCAN+rVV10's, whose gap is 1.72 eV with the supercell's settings. These values leave out spin–orbit coupling, which narrows the ground state's gap by 0.21 eV. Unless it is said below, a deep level stays put while those edges move, so its depth changes by that edge's shift.", "At a charge of +2, it has 1 Se at 2.82 Å and 3 Te at 2.91 Å, where Zn had 1 Se at 2.46 Å and 3 Te at 2.62 Å. At a charge of +1, with one unpaired electron and 83% of the atoms' spin on two Te, it has 1 Se at 2.78 Å and 3 Te at 2.88 to 3.30 Å, where Zn had 1 Se at 2.46 Å and 3 Te at 2.62 Å, and lies 0.6 Å off the site. At a charge of 0, it has 1 Se at 2.77 Å, 2 Te at 2.84 to 2.87 Å and 1 Zn at 3.35 Å, where Zn had 1 Se at 2.46 Å and 3 Te at 2.62 Å (of which 1 Te is now 3.57 Å away), and lies 1.0 Å off the site. At a charge of −1, with one unpaired electron and 68% of the atoms' spin on two Te, it has 1 Se at 2.66 Å, 1 Zn at 2.73 Å and 2 Te at 3.00 to 3.25 Å, where Zn had 1 Se at 2.46 Å and 3 Te at 2.62 Å (of which 1 Te is now 3.60 Å away), and lies 1.2 Å off the site, and one Se atom has moved 1.2 Å away from the defect's site. At a charge of −2, it has 2 Zn at 2.65 to 2.91 Å, 1 Se at 2.67 Å and 1 Te at 3.01 Å, where Zn had 1 Se at 2.46 Å and 3 Te at 2.62 Å (of which 2 Te are now 3.57 to 3.61 Å away), and lies 1.4 Å off the site, and one Se atom has moved 1.4 Å away from the defect's site.", "These energies put the crystal 13 meV per atom above its competing phases of other formulas, which is within the functional's error, so it is taken as level with them, which narrows the chemical potentials' range or fixes them.", "At a charge of −1 the defect can capture a hole from the valence-band top, which frees 1.32 eV. The atoms then move, by 16.3 amu^½ Å in mass-weighted distance, and give 0.46 eV to phonons, so the emission peaks at 0.87 eV. Of that relaxation, 0.05 eV is the correction for the cell's size, mostly for the ions' polarisation beyond it. The motion and its forces are only those within the cell. By the forces that set off that motion, the phonons' mean energy is 12 meV, and so the Huang–Rhys factor is 40. That makes the band 0.17 eV wide at half its height in the cold, and 0.37 eV at 300 K. The two states' parabolas cross 0.41 eV up, which is the classical barrier to capture without light. Any error in HSE06's gap passes into these energies. Stiff modes rule the phonons' mean energy, and far softer ones the atoms' motion, so that Huang–Rhys factor can't be trusted. In our tests in GaN, this method's emission peaks were 0.15 to 0.9 eV too low.", "That near the valence-band top, and at so high a charge, (+2/+1) may not lie in the gap at all, given the error of the correction for the cell's size.", "The level (+2/+1) lies inside r²SCAN's own valence band, and would leave the gap if it moved with that edge to HSE06's. Only the nearest neighbours are listed, so longer bonds may be left out."]}, "run_times": {"this_property": ["Our DFT code, r²SCAN single point, 2 runs (12 atoms): 22 s (5×5×5 k-mesh) and 29 s (36 k-points) on 4 vCPUs.", "Our DFT code, r²SCAN single point with band energies, 2 runs (12 atoms, 36 k-points): 11 s (bands at 83 k-points) and 11 s (bands at 19 k-points) on 16 vCPUs (AMD EPYC).", "Our DFT code, r²SCAN single point with band energies (12 atoms, 4×4×4 k-mesh, bands at 4 k-points): 25 s on 4 vCPUs (AMD EPYC).", "Our DFT code, HSE06 single point with band energies (12 atoms, 36 k-points, bands at 2 k-points): 2.5 min on 16 vCPUs (AMD EPYC).", "Our DFT code, r²SCAN DFPT Γ-point phonons, permittivity and Born charges with their ground state (12 atoms, 60 k-points, 5×5×5 k-mesh for the density and further k-points of its own for the field's response): 3.7 min on 16 vCPUs (AMD EPYC).", "pydefect, finite-size charge corrections, 26 runs: 2 s each on 4 vCPUs (AMD EPYC), summing to 52 s.", "Its runs, timed or not, include those on the perfect crystal, and any on an element, but not those behind its hull of competing phases."]}}